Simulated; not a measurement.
{"formula": "MgSiAs2", "space_group": "I-42d", "property": "point defect", "of": {"defect": "Mg vacancy"}, "method": {"name": "HSE06 supercell at one k-point, with the atoms held where r²SCAN left them after a search in PBEsol, and corrected for its size", "program": "VASP 6.6.1, with our DFT code for the band gap and the permittivities, and pydefect 0.10.1 for the correction", "known_error": "This sort of defect wasn't checked systematically, but donors' levels deeper than 0.1 eV were 0.3 eV from measured ones on average, and anion vacancies' 0.5 eV; it binds localised holes less deeply than our study in r²SCAN, by up to 2 eV in the widest gaps."}, "notes": ["Charges from +2 to −2 were calculated, in a supercell of 48 atoms whose images lie 10.8 Å apart. There, at one mean-value k-point, away from Γ, VASP relaxed 24 defect structures with PBEsol, and then, with r²SCAN, the best at each charge that the defect held. A relaxation stops, often at its first step in the second functional, once it is predicted to gain under 4 meV more in the first or 8 meV in the second, and that gain is counted. One that runs out of steps may have up to 50 meV left. The size correction (after Kumagai and Oba) uses a static permittivity of 10.7 to 11.0 by axis.", "VASP then ran HSE06 on six of the defect's structures and on the perfect cell, with the atoms held. Those are the states that were stable in r²SCAN or might become so, and the hybrid hasn't tested any other charge. The valence-band top is the perfect cell's highest level, moved by r²SCAN's step from its k-point to the true top, and the gap of 1.8 eV is HSE06's by our DFT code.", "The remaining notes are on the crystal's structure and ground state.", "The gap in r²SCAN is typically 20 to 30% too narrow, by our tests."], "caution": "Some of these results are doubtful; see the notes after them.", "structure": {"cell": {"a": 5.916, "c": 10.691}, "sites": [["Mg", "4a", 0, 0, 0], ["Si", "4b", 0, 0, 0.5], ["As", "8d", 0.2867, 0.25, 0.125]], "relaxed_in": "r²SCAN", "starting_structure": "a calculated one from the Materials Project"}, "values": {"host_band_gap_eV": 1.81, "stable_charges": [2, 0, -1, -2], "further_charges_may_be_stable": true, "transition_levels": [{"charges": "+2/0", "above_valence_band_eV": 0.11, "below_conduction_band_eV": 1.7}, {"charges": "0/-1", "above_valence_band_eV": 0.46, "below_conduction_band_eV": 1.35}, {"charges": "-1/-2", "above_valence_band_eV": 0.78, "below_conduction_band_eV": 1.03}]}, "ground_state": {"method": "r²SCAN", "program": "our DFT code", "energy_above_hull_meV_per_atom": 0, "magnetic_order": "none"}, "notes_on_the_results": {"notes": ["As the Fermi level rises through the gap, the defect's charge goes from +2 to 0, then −1, then −2. (+2/0) lies 0.11 eV above the valence-band top and 1.70 eV below the conduction-band bottom. It takes more than one electron at once (negative U), and there the charge +1 lies 0.51 eV higher. (0/−1) lies 0.46 eV above the valence-band top and 1.35 eV below the conduction-band bottom. (−1/−2) lies 0.78 eV above the valence-band top and 1.03 eV below the conduction-band bottom.", "Counting from the valence-band top, the study from r²SCAN's energies, in the same gap, has (+2/−1) unsettled at 0.14 eV; (−1/−2) at 0.81 eV. That study's energy at a charge of −1 isn't plain r²SCAN's, whose self-interaction tends to spread a carrier. The trapped hole's energy is taken from its orbital, as calculated in the same structure without that carrier. Not all of that study's levels are settled.", "At a charge of −2, its 4 nearest As (at first 2.62 Å away) move about 0.2 Å inwards. At a charge of −1, with one unpaired electron and 40% of the atoms' spin on one As, its 4 nearest As (at first 2.62 Å away) move about 0.2 Å inwards. At a charge of 0, with two unpaired electrons and 60% of the atoms' spin on two As, its 4 nearest As (at first 2.62 Å away) move by up to 0.3 Å inwards. At a charge of +2, one As atom nearby moves 2.6 Å, into the empty site, and then has 3 As at 2.49 to 2.60 Å.", "With self-interaction taken out, the study in r²SCAN traps a hole 0.81 eV from the valence-band top, at a charge of −1. Methods can differ by half an eV or more on such a carrier, even on one structure.", "At a charge of 0 or above, the vacancy's holes can bond the anions around it in many ways. So further starting structures brought those anions together, or moved one towards the empty site. The most promising new structures, if any, were also relaxed in r²SCAN, and count where it finds them clearly lower. A still lower one isn't ruled out. That near the valence-band top, and at so high a charge, (+2/0) may not lie in the gap at all, given the error of the correction for the cell's size.", "Each charge's spin was chosen at a k-point that splits degenerate levels, and in PBEsol unless another came close there, so a higher one may be the true one. At a charge of +2 it has in effect become As on Mg's site beside a vacancy of As. No barrier to that change was calculated, so a plain vacancy may persist, with other levels. Only the nearest neighbours are listed, so longer bonds may be left out.", "The study in r²SCAN has these doubts, which the hybrid hasn't tested. With the Fermi level at the valence-band top, Si on Mg's site and a distant vacancy of Si together cost 1.0 eV less, so there this vacancy may turn into such a pair."]}, "run_times": {"this_property": ["Our DFT code, r²SCAN single point (8 atoms, 75 k-points): 7 s on 4 vCPUs (Intel Xeon 6975P-C).", "Our DFT code, HSE06 single point with band energies (8 atoms, 75 k-points, bands at 3 k-points): 53 s on 16 vCPUs (AMD EPYC).", "Our DFT code, r²SCAN single point with band energies (8 atoms, 5×5×5 k-mesh, bands at 4 k-points): 6 s on 4 vCPUs (Intel Xeon 6975P-C).", "Our DFT code, r²SCAN DFPT Γ-point phonons, permittivity and Born charges with their ground state (8 atoms, 75 k-points, 7×7×7 k-mesh for the density and further k-points of its own for the field's response): 2.4 min on 4 vCPUs (Intel Xeon).", "pydefect, finite-size charge corrections, 33 runs: 2 to 3 s each on 4 vCPUs (AMD EPYC), summing to 86 s.", "Its runs, timed or not, include those on the perfect crystal, and the semilocal search for the defect's structures."]}}